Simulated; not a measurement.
{"formula": "Y5Ge2Sb", "space_group": "I4/mcm", "property": "relaxed structure and formation energy", "method": {"name": "r²SCAN", "program": "dft", "known_error": "On alloys and other crystals with few anions or none in our tests, it missed measured formation enthalpies by 0.05 eV per atom and volumes by 1.5% on average. Its competing phases and elements may have used any of our builds. Put on one zero, their energies agreed within 0.13 meV per atom in nine of ten, but about one magnetic run in fifty ended in another state."}, "notes": ["A learned potential took the relaxation's first steps, and DFT finished it. No distortion of lower symmetry was looked for, except any that an order of spins or orbitals brings, so the crystal may be unstable against one.", "The values with spin–orbit coupling rest on a further run, with no atom moved and the spins started along c. All the others leave it out.", "The hull is built from a list of measured and predicted phases of these elements, in the same method. Most of those were relaxed by a learned potential and then loosely by DFT, which in a few left the potential's cell as it was.", "In our tests the cohesive energies of 22 transition metals missed by 0.4 eV per atom on average, and a compound carries its elements' errors in proportion.", "The states at the Fermi level are averaged over about 0.1 eV.", "A label such as Y1 counts that element's sites, in the structure's order.", "The formation energy is relative to hcp Y (ferromagnetic in r²SCAN, unlike the real metal; the moments lower that metal by about 40 meV per Y atom), diamond Ge and rhombohedral Sb.", "Our list of phases has no other structure of this formula, so none was compared.", "r²SCAN can give a metal moments that are too large, or that the real one lacks, and can choose the wrong order."], "values": {"formation_energy_eV_per_atom": -0.946, "energy_above_hull_meV_per_atom": 45, "cohesive_energy_eV_per_atom": 4.81, "band_gap_eV": 0.0, "states_at_fermi_level_per_eV_per_atom": 0.66, "unenhanced_sommerfeld_coefficient_mJ_per_K2_per_mol_of_atoms": 1.55, "density_g_per_cm3": 5.63, "volume_Å3_per_atom": 26.23, "magnetic_order": "ferromagnetic", "kind_of_order_is_decided_in_this_method": true, "net_moment_μB_per_formula_unit": 1.91, "formation_energy_with_spin_orbit_eV_per_atom": -0.946, "band_gap_with_spin_orbit_eV": 0.0, "states_at_fermi_level_with_spin_orbit_per_eV_per_atom": 0.66, "dimensions_of_bonding": 3, "is_polar": false, "nearest_neighbours_Å": {"Y–Ge": 2.89, "Y–Sb": 3.32}, "neighbours": {"Y1": "4 Ge at 3.00 Å, 2 Sb at 3.39 Å and 8 Y at 3.54 Å", "Y2": "3 Ge (1 at 2.89 and 2 at 3.08 Å), 2 Sb at 3.32 Å and 4 Y (1 at 3.47, 2 at 3.54 and 1 at 3.61 Å)", "Ge": "8 Y (2 at 2.89, 2 at 3.00 and 4 at 3.08 Å)", "Sb": "10 Y (8 at 3.32 and 2 at 3.39 Å)"}, "shortest_distances_of_other_pairs_Å": {"Ge–Ge": 3.32}, "lowest_mixture_of_other_formulas": [{"formula": "Y5Ge3", "space_group": "P6_3/mcm", "share_of_atoms": 0.5, "formation_energy_eV_per_atom": -0.927, "structure_is_from": "the Materials Project"}, {"formula": "Y5GeSb2", "space_group": "Pnma", "share_of_atoms": 0.5, "formation_energy_eV_per_atom": -1.055, "structure_is_by_analogy": true}], "energy_above_that_mixture_meV_per_atom": 45}, "structure": {"cell": {"a": 7.865, "c": 13.567}, "sites": [["Y", "4c", 0, 0, 0], ["Y", "16l", 0.1562, 0.6562, 0.1413], ["Ge", "8h", 0.3506, 0.8506, 0], ["Sb", "4a", 0, 0, 0.25]], "relaxed_in": "r²SCAN", "before_relaxation": {"source": "a calculated one from the Alexandria database", "space_group": "I4/mcm", "cell": {"a": 7.874, "c": 13.542}, "sites": [["Y", "4c", 0, 0, 0], ["Y", "16l", 0.1565, 0.6565, 0.142], ["Ge", "8h", 0.3531, 0.8531, 0], ["Sb", "4a", 0, 0, 0.25]]}}, "run_times": {"relaxation_and_ground_state": ["The learned potential PET-MAD, first guess at the structure, which DFT may not use (16 atoms): 10 s on 4 vCPUs (AMD EPYC).", "r²SCAN single point, 2 runs (16 atoms): 11 s (5×5×5 k-mesh, light settings) and 20 s (3×3×3 k-mesh, spin-polarised) on 4 vCPUs (AMD EPYC).", "r²SCAN single point, 9 runs (spin-polarised): from 10 s (16 atoms, 5×5×5 k-mesh, light settings) to 3.7 min (32 atoms, 64 k-points, light settings) on 16 vCPUs (AMD EPYC), summing to 8.2 min.", "r²SCAN relaxation, 4 runs (spin-polarised): from 23 s (16 atoms, 5×5×5 k-mesh, 4 steps) to 3.2 min (32 atoms, 64 k-points, 5 steps) on 16 vCPUs (AMD EPYC), summing to 7.4 min.", "r²SCAN single point with band energies (16 atoms, 245 k-points, bands at 70 k-points, spin-polarised): 44 s on 16 vCPUs (AMD EPYC).", "r²SCAN single point with density of states (16 atoms, 75 k-points, 600-point k-mesh for the density of states, spin-polarised): 25 s on 16 vCPUs (AMD EPYC).", "r²SCAN+SOC single point with density of states (16 atoms, 75 k-points, 600-point k-mesh for the density of states): 65 s on 16 vCPUs (AMD EPYC).", "Together these used 4.8 vCPU-hours."]}}